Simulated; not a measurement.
{"formula": "Ag3Ga4", "space_group": "C2/m", "property": "electric field gradients and quadrupole couplings", "method": {"name": "r²SCAN", "program": "dft", "known_error": "In our tests on 74 crystals, 83 quadrupole couplings of various elements lay typically 10% from the measured ones, and within 25% four times in five, though small ones can be far off."}, "notes": ["The gradients are for atoms at rest. Vzz is the tensor's principal value of largest size. A coupling is the size of eQVzz/h, for the isotope's tabulated quadrupole moment Q (Stone, IAEA, INDC(NDS)-0833, 2021). A site's number counts its element's sites in the structure's order."], "caution": "Some of these results are doubtful; see the notes after them.", "structure": {"cell": {"a": 13.223, "b": 3.127, "c": 6.786, "beta": 116.45}, "sites": [["Ag", "2a", 0, 0, 0], ["Ag", "4i", 0.2408, 0, 0.3105], ["Ga", "4i", 0.0779, 0, 0.4456], ["Ga", "4i", 0.357, 0, 0.0834]], "relaxed_in": "r²SCAN", "starting_structure": "a calculated one from the Alexandria database"}, "values": {"sites": {"Ag1": {"Vzz_1e21_V_per_m2": 3.19, "asymmetry": 0.81}, "Ag2": {"Vzz_1e21_V_per_m2": 4.08, "asymmetry": 0.86}, "Ga1": {"Vzz_1e21_V_per_m2": -10.2, "asymmetry": 0.47, "Vzz_axis": "along its bonds to Ag and Ga", "isotope": "69Ga", "quadrupole_coupling_size_MHz": 42.2, "highest_NQR_line_MHz": 21.9}, "Ga2": {"Vzz_1e21_V_per_m2": -7.01, "asymmetry": 0.22, "Vzz_axis": "towards a neighbouring Ag", "isotope": "69Ga", "quadrupole_coupling_size_MHz": 29.0, "highest_NQR_line_MHz": 14.6}}}, "ground_state": {"method": "r²SCAN", "program": "dft", "energy_above_hull_meV_per_atom": 82, "magnetic_order": "none"}, "notes_on_the_results": {"notes": ["By Löwdin's projections, Ga1's p orbital along the axis of Vzz holds 0.87 electrons, and the two across it 0.64 each on average; Ga2's p orbital along the axis of Vzz holds 0.85 electrons, and the two across it 0.63 each on average. These counts move charge from anions to cations, so they compare only between sites with like neighbours, and to about 0.03 electron. In our tests such counts followed large changes of a gradient, but not always those of about 10%.", "At Ag1 and Ag2, a coarser mesh of k-points may change the gradient by up to a quarter, or by 0.04 × 10²¹ V/m² where it is small.", "Where the asymmetry is near 1, Vzz's sign and axis say little.", "The remaining notes are on the crystal's structure and ground state.", "Another structure of this formula, one from Alexandria in space group P-1, lies 5 meV per atom below the crystal."]}, "run_times": {"this_property": ["r²SCAN single point with electric field gradients, 2 runs (7 atoms): 17 s (1,600 k-points) and 26 s (3,600 k-points) on 16 vCPUs (AMD EPYC).", "r²SCAN single point (7 atoms, 864 k-points): 25 s on 16 vCPUs (Intel Xeon).", "Together these used 18 vCPU-minutes."]}}